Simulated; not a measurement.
{"formula": "SrY3(BO3)4", "space_group": "R32", "property": "Bader charges", "method": {"name": "r²SCAN, with Bader's analysis of the density", "program": "our DFT code", "known_error": "In our tests on over 100 crystals, our DFT code's and VASP's mean charges of an element differed by 0.01 e in the median, and by about 0.3 e at most, in perchlorates, where our DFT code's match a calculation with all the electrons."}, "notes": ["A Bader charge is not an oxidation state: in a salt it's usually smaller, and in an alloy it also counts how the atoms share the space.", "Our own script averages the atoms' charges, and gives any maximum of the density on a bond between two like atoms of a non-metal or metalloid to those atoms.", "Electrons between the atoms, as in an electride, count as an atom's unless the density has a maximum there.", "The remaining notes are on the crystal's structure and ground state.", "Without a U, r²SCAN can turn an insulating oxide or halide with moments into a metal.", "r²SCAN can give a metal moments that are too large, or that the real one lacks, and can choose the wrong order."], "caution": "The crystal's structure or ground state is in some doubt; see the notes after the results.", "structure": {"cell": {"a": 10.194, "c": 8.619}, "sites": [["Sr", "3a", 0, 0, 0], ["Y", "9d", 0.5399, 0, 0], ["B", "3b", 0, 0, 0.5], ["B", "9e", 0.4583, 0, 0.5], ["O", "9e", 0.5935, 0, 0.5], ["O", "9e", 0.8651, 0, 0.5], ["O", "18f", 0.007, 0.2053, 0.1809]], "relaxed_in": "r²SCAN", "starting_structure": "a calculated one from the Alexandria database"}, "values": {"mean_charges_e": {"Sr": 1.69, "Y": 2.32, "B": 2.42, "O": -1.53}, "mean_basin_volumes_Å3": {"Sr": 17.6, "Y": 12.7, "B": 1.6, "O": 16.4}}, "ground_state": {"method": "r²SCAN", "program": "our DFT code", "energy_above_hull_meV_per_atom": 81, "magnetic_order": "ferromagnetic", "kind_of_order_is_decided_in_this_method": false}, "notes_on_the_results": {"notes": ["The remaining notes are on the crystal's structure and ground state.", "The magnetic order is undecided, since no order with opposed spins was tried.", "The ground state's Fermi level lies about 0.2 eV below a gap of about 5.3 eV, with 1 hole between them for every 20 atoms. A functional without exact exchange, or a high symmetry, can spread out a carrier that the real crystal traps."]}, "run_times": {"this_property": ["Our DFT code, r²SCAN single point with Bader charges (20 atoms, 350 k-points, spin-polarised): 56 s on 16 vCPUs (AMD EPYC)."]}}